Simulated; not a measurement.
{"formula": "Ag2MgSnS4", "space_group": "P-42m", "property": "point defect", "of": {"defect": "Al on Mg's site"}, "method": {"name": "HSE06 supercell at one k-point, with the atoms held where r²SCAN left them after a search in PBEsol, and corrected for its size", "program": "VASP 6.6.1, with our DFT code for the band gap and the permittivities, and pydefect 0.10.1 for the correction"}, "notes": ["Charges from +1 to −1 were calculated, in a supercell of 48 atoms whose images lie 10.0 Å apart. There, at one mean-value k-point, away from Γ, VASP relaxed ten defect structures with PBEsol, and then, with r²SCAN, the best at each charge that the defect held. A relaxation stops, often at its first step in the second functional, once it is predicted to gain under 4 meV more in the first or 8 meV in the second, and that gain is counted. One that runs out of steps may have up to 50 meV left. The size correction (after Kumagai and Oba) uses a static permittivity of 8.3 to 8.6 by axis.", "Only the nearest neighbours are listed, so longer bonds may be left out.", "A shallow level's depth isn't the hybrid's own, since the model takes its mass and permittivity from the study in r²SCAN.", "The remaining notes are on the crystal's structure and ground state.", "r²SCAN puts Cu's and Ag's filled d levels too high, so such a compound's gap is typically 0.6 to 1.1 eV too narrow, and can close."], "caution": "The crystal's structure or ground state is in some doubt; see the notes after the results.", "values": {"host_band_gap_eV": 1.59, "stable_charges": [1, 0], "further_charges_may_be_stable": true, "transition_levels": [{"charges": "+1/0", "above_valence_band_eV": 1.55, "below_conduction_band_eV": 0.04, "kind": "shallow donor"}]}, "structure": {"cell": {"a": 5.65, "c": 5.98}, "sites": [["Ag", "2e", 0.5, 0, 0], ["Mg", "1b", 0.5, 0.5, 0.5], ["Sn", "1c", 0, 0, 0.5], ["S", "4n", 0.2471, 0.2471, 0.2653]], "relaxed_in": "r²SCAN", "starting_structure": "a calculated one, made by putting other elements into a structure from the Materials Project or the Crystallography Open Database and relaxing it with the learned potential PET-OMat"}, "ground_state": {"method": "r²SCAN", "program": "our DFT code", "energy_above_hull_meV_per_atom": 22, "magnetic_order": "none"}, "notes_on_the_results": {"notes": ["VASP then ran HSE06 on four of the defect's structures and on the perfect cell, with the atoms held. Those are the states that were stable in r²SCAN or might become so, and the hybrid hasn't tested any other charge. The valence-band top is the perfect cell's highest level, moved by r²SCAN's step from its k-point to the true top, and the gap of 1.6 eV is HSE06's by our DFT code. These values leave out spin–orbit coupling, which narrows the ground state's gap by 0.02 eV.", "As the Fermi level rises through the gap, the defect's charge goes from +1 to 0. (+1/0) is shallow: no deeper state of its electron was found, and a hydrogen-like model with a calculated band mass of 0.22 free-electron masses binds it by roughly 0.042 eV. No negative state was found to be stable in the gap (but no starting structure put a second electron into the first one's distortion).", "Counting from the valence-band top, the study from r²SCAN's energies, in the same gap, has (+1/0) at 1.39 eV. That study's energy at a charge of 0 isn't plain r²SCAN's, whose self-interaction tends to spread a carrier. The trapped electron's energy is taken from its orbital, as calculated in the same structure without that carrier. Not all of that study's levels are settled.", "At a charge of +1, it has 4 S at 2.30 Å, where Mg had 4 S at 2.46 Å.", "The remaining notes are on the crystal's structure and ground state.", "Another structure of this formula, one from Alexandria in space group I-4, lies 17 meV per atom below the crystal."], "on_the_method": {"known_error": "Twenty donors' levels were 0.13 eV from measured ones on average, but the eight deeper than 0.1 eV were 0.3 off and the worst 1.2."}}, "run_times": {"this_property": ["Our DFT code, r²SCAN single point (8 atoms, 48 k-points): 9 s on 4 vCPUs (Intel Xeon).", "Our DFT code, HSE06 single point with band energies (8 atoms, 5×5×5 k-mesh, bands at 3 k-points): 49 s on 16 vCPUs (AMD EPYC).", "Our DFT code, r²SCAN single point with band energies (8 atoms, 5×5×5 k-mesh, bands at 4 k-points): 13 s on 4 vCPUs (Intel Xeon).", "Our DFT code, r²SCAN DFPT Γ-point phonons, permittivity and Born charges with their ground state (8 atoms, 128 k-points, further k-points of its own for the field's response): 35 s on 16 vCPUs (AMD EPYC).", "pydefect, finite-size charge corrections, 17 runs: 2 to 4 s each on 4 vCPUs, summing to 39 s.", "Its runs, timed or not, include those on the perfect crystal, and the semilocal search for the defect's structures."]}}